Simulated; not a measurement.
{"series": "Core levels after adsorption of Ta(OEt)5 on the metals, nitrides and oxides that meet in selective deposition", "what_changes": "the surface", "about": "These values are gathered from the members' own records, and the series may have further members that aren't given here. A pair of members is compared in the methods that have both. The methods disagree on it if two put it in opposite orders, each by more than any stated margin, and it's otherwise too close to tell if one is within that margin. Signs are counted likewise. A percentage is null where the mean size is within the margin. Agreement between methods doesn't show that they're right.", "quantities": [{"quantity": "Ta 4f7/2 binding energy from the clean face's vacuum level, in eV", "methods_and_checks": ["Plane-wave PAW DFT in VASP 6.6.1, as the difference of total energies with and without a core hole, corrected on a surface for the hole's periodic images. Each functional takes the same structure, which r²SCAN+rVV10 in our DFT code relaxed, mostly from a learned potential's proposal. Each element's binding energies are tied to one measured line, so the functionals' agreement on their size shows little, and it's their changes between members that test them. The runs have a frozen core, and on our test molecules r²SCAN's 2p shifts of Al, Si, P and S were on average 6 to 7% larger than all-electron PySCF's, by up to 0.6 eV, and some metals' were off by as large a share or more. A small shift whose initial- and final-state parts nearly cancel can be off by a larger one. A member with unlike atoms of an element gives the sort that its note names. Unless the quantity names an element, that atom can be of another element from one member to the next, as the one that binds comes first. Outside metals each face has its own zero, its vacuum level, so a change of binding energy between faces includes that of their potentials, and spectra wouldn't show it as it stands. Members can differ in their site and coverage, and their own records have the known errors."], "members": [{"member": "hydroxylated α-Al₂O₃(0001), with 15.3 bridging OH per nm²", "note": "4f7/2 of Ta in Ta(OEt)5, bonded to 5 O, and to O of the surface; its sort is unchecked against measurements", "r²SCAN": 30.6, "HSE06": 30.69, "PBEsol": 30.0}, {"member": "α-cristobalite SiO₂(101) with 4.9 single silanols per nm²", "note": "4f7/2 of Ta in Ta(OEt)5, bonded to 5 O, and to O of the surface; its sort is unchecked against measurements", "r²SCAN": 31.43, "HSE06": 31.51, "PBEsol": 30.83}], "agreement": {"margin": 0.1, "all methods": {"on_each_member's_sign": {"agree": 2, "disagree": 0}, "on_each_pair's_order": {"agree": 1, "disagree": 0}}, "HSE06 against r²SCAN": {"on_each_member's_sign": {"agree": 2, "disagree": 0}, "on_each_pair's_order": {"agree": 1, "disagree": 0}, "mean_difference": 0.085, "mean_absolute_difference_as_percent_of_the_mean_size": 0.3, "mean_absolute_difference_in_changes_between_members_as_percent_of_their_mean_size": 1.2}, "PBEsol against r²SCAN": {"on_each_member's_sign": {"agree": 2, "disagree": 0}, "on_each_pair's_order": {"agree": 1, "disagree": 0}, "mean_difference": -0.6, "mean_absolute_difference_as_percent_of_the_mean_size": 1.9, "mean_absolute_difference_in_changes_between_members_as_percent_of_their_mean_size": 0.0}}}, {"quantity": "shift from free Ta(OEt)5's Ta bonded to 5 O, in eV", "methods_and_checks": ["Plane-wave PAW DFT in VASP 6.6.1, as the difference of total energies with and without a core hole, corrected on a surface for the hole's periodic images. Each functional takes the same structure, which r²SCAN+rVV10 in our DFT code relaxed, mostly from a learned potential's proposal. Each element's binding energies are tied to one measured line, so the functionals' agreement on their size shows little, and it's their changes between members that test them. The runs have a frozen core, and on our test molecules r²SCAN's 2p shifts of Al, Si, P and S were on average 6 to 7% larger than all-electron PySCF's, by up to 0.6 eV, and some metals' were off by as large a share or more. A small shift whose initial- and final-state parts nearly cancel can be off by a larger one. A member with unlike atoms of an element gives the sort that its note names. Unless the quantity names an element, that atom can be of another element from one member to the next, as the one that binds comes first. Outside metals each face has its own zero, its vacuum level, so a change of binding energy between faces includes that of their potentials, and spectra wouldn't show it as it stands. Members can differ in their site and coverage, and their own records have the known errors."], "members": [{"member": "hydroxylated α-Al₂O₃(0001), with 15.3 bridging OH per nm²", "note": "4f7/2 of Ta in Ta(OEt)5, bonded to 5 O, and to O of the surface; counted from free Ta(OEt)5's Ta bonded to 5 O; its sort is unchecked against measurements", "r²SCAN": -0.57, "HSE06": -0.54, "PBEsol": -0.62}, {"member": "α-cristobalite SiO₂(101) with 4.9 single silanols per nm²", "note": "4f7/2 of Ta in Ta(OEt)5, bonded to 5 O, and to O of the surface; counted from free Ta(OEt)5's Ta bonded to 5 O; its sort is unchecked against measurements", "r²SCAN": 0.27, "HSE06": 0.28, "PBEsol": 0.21}], "agreement": {"margin": 0.1, "all methods": {"on_each_member's_sign": {"agree": 2, "disagree": 0}, "on_each_pair's_order": {"agree": 1, "disagree": 0}}, "HSE06 against r²SCAN": {"on_each_member's_sign": {"agree": 2, "disagree": 0}, "on_each_pair's_order": {"agree": 1, "disagree": 0}, "mean_difference": 0.02, "mean_absolute_difference_as_percent_of_the_mean_size": 4.8, "mean_absolute_difference_in_changes_between_members_as_percent_of_their_mean_size": 2.4}, "PBEsol against r²SCAN": {"on_each_member's_sign": {"agree": 2, "disagree": 0}, "on_each_pair's_order": {"agree": 1, "disagree": 0}, "mean_difference": -0.055, "mean_absolute_difference_as_percent_of_the_mean_size": 13.1, "mean_absolute_difference_in_changes_between_members_as_percent_of_their_mean_size": 1.2}}}, {"quantity": "O 1s binding energy from the clean face's vacuum level, in eV", "methods_and_checks": ["Plane-wave PAW DFT in VASP 6.6.1, as the difference of total energies with and without a core hole, corrected on a surface for the hole's periodic images. Each functional takes the same structure, which r²SCAN+rVV10 in our DFT code relaxed, mostly from a learned potential's proposal. Each element's binding energies are tied to one measured line, so the functionals' agreement on their size shows little, and it's their changes between members that test them. The runs have a frozen core, and on our test molecules r²SCAN's 2p shifts of Al, Si, P and S were on average 6 to 7% larger than all-electron PySCF's, by up to 0.6 eV, and some metals' were off by as large a share or more. A small shift whose initial- and final-state parts nearly cancel can be off by a larger one. A member with unlike atoms of an element gives the sort that its note names. Unless the quantity names an element, that atom can be of another element from one member to the next, as the one that binds comes first. Outside metals each face has its own zero, its vacuum level, so a change of binding energy between faces includes that of their potentials, and spectra wouldn't show it as it stands. Members can differ in their site and coverage, and their own records have the known errors."], "members": [{"member": "hydroxylated α-Al₂O₃(0001), with 15.3 bridging OH per nm²", "note": "1s of O in Ta(OEt)5, bonded to C and Ta; its sort is unchecked against measurements", "r²SCAN": 535.7, "HSE06": 535.67, "PBEsol": 535.83}, {"member": "α-cristobalite SiO₂(101) with 4.9 single silanols per nm²", "note": "1s of O in Ta(OEt)5, bonded to C and Ta; its sort is unchecked against measurements", "r²SCAN": 536.51, "HSE06": 536.49, "PBEsol": 536.6}], "agreement": {"margin": 0.1, "all methods": {"on_each_member's_sign": {"agree": 2, "disagree": 0}, "on_each_pair's_order": {"agree": 1, "disagree": 0}}, "HSE06 against r²SCAN": {"on_each_member's_sign": {"agree": 2, "disagree": 0}, "on_each_pair's_order": {"agree": 1, "disagree": 0}, "mean_difference": -0.025, "mean_absolute_difference_as_percent_of_the_mean_size": 0.0, "mean_absolute_difference_in_changes_between_members_as_percent_of_their_mean_size": 1.2}, "PBEsol against r²SCAN": {"on_each_member's_sign": {"agree": 2, "disagree": 0}, "on_each_pair's_order": {"agree": 1, "disagree": 0}, "mean_difference": 0.11, "mean_absolute_difference_as_percent_of_the_mean_size": 0.0, "mean_absolute_difference_in_changes_between_members_as_percent_of_their_mean_size": 4.9}}}, {"quantity": "shift from free Ta(OEt)5's O bonded to C and Ta, in eV", "methods_and_checks": ["Plane-wave PAW DFT in VASP 6.6.1, as the difference of total energies with and without a core hole, corrected on a surface for the hole's periodic images. Each functional takes the same structure, which r²SCAN+rVV10 in our DFT code relaxed, mostly from a learned potential's proposal. Each element's binding energies are tied to one measured line, so the functionals' agreement on their size shows little, and it's their changes between members that test them. The runs have a frozen core, and on our test molecules r²SCAN's 2p shifts of Al, Si, P and S were on average 6 to 7% larger than all-electron PySCF's, by up to 0.6 eV, and some metals' were off by as large a share or more. A small shift whose initial- and final-state parts nearly cancel can be off by a larger one. A member with unlike atoms of an element gives the sort that its note names. Unless the quantity names an element, that atom can be of another element from one member to the next, as the one that binds comes first. Outside metals each face has its own zero, its vacuum level, so a change of binding energy between faces includes that of their potentials, and spectra wouldn't show it as it stands. Members can differ in their site and coverage, and their own records have the known errors."], "members": [{"member": "hydroxylated α-Al₂O₃(0001), with 15.3 bridging OH per nm²", "note": "1s of O in Ta(OEt)5, bonded to C and Ta; counted from free Ta(OEt)5's O bonded to C and Ta; its sort is unchecked against measurements", "r²SCAN": -0.97, "HSE06": -1.02, "PBEsol": -0.96}, {"member": "α-cristobalite SiO₂(101) with 4.9 single silanols per nm²", "note": "1s of O in Ta(OEt)5, bonded to C and Ta; counted from free Ta(OEt)5's O bonded to C and Ta; its sort is unchecked against measurements", "r²SCAN": -0.16, "HSE06": -0.2, "PBEsol": -0.18}], "agreement": {"margin": 0.1, "all methods": {"on_each_member's_sign": {"agree": 2, "disagree": 0}, "on_each_pair's_order": {"agree": 1, "disagree": 0}}, "HSE06 against r²SCAN": {"on_each_member's_sign": {"agree": 2, "disagree": 0}, "on_each_pair's_order": {"agree": 1, "disagree": 0}, "mean_difference": -0.045, "mean_absolute_difference_as_percent_of_the_mean_size": 8.0, "mean_absolute_difference_in_changes_between_members_as_percent_of_their_mean_size": 1.2}, "PBEsol against r²SCAN": {"on_each_member's_sign": {"agree": 2, "disagree": 0}, "on_each_pair's_order": {"agree": 1, "disagree": 0}, "mean_difference": -0.005, "mean_absolute_difference_as_percent_of_the_mean_size": 2.7, "mean_absolute_difference_in_changes_between_members_as_percent_of_their_mean_size": 3.7}}}, {"quantity": "C 1s binding energy from the clean face's vacuum level, in eV", "methods_and_checks": ["Plane-wave PAW DFT in VASP 6.6.1, as the difference of total energies with and without a core hole, corrected on a surface for the hole's periodic images. Each functional takes the same structure, which r²SCAN+rVV10 in our DFT code relaxed, mostly from a learned potential's proposal. Each element's binding energies are tied to one measured line, so the functionals' agreement on their size shows little, and it's their changes between members that test them. The runs have a frozen core, and on our test molecules r²SCAN's 2p shifts of Al, Si, P and S were on average 6 to 7% larger than all-electron PySCF's, by up to 0.6 eV, and some metals' were off by as large a share or more. A small shift whose initial- and final-state parts nearly cancel can be off by a larger one. A member with unlike atoms of an element gives the sort that its note names. Unless the quantity names an element, that atom can be of another element from one member to the next, as the one that binds comes first. Outside metals each face has its own zero, its vacuum level, so a change of binding energy between faces includes that of their potentials, and spectra wouldn't show it as it stands. Members can differ in their site and coverage, and their own records have the known errors."], "members": [{"member": "hydroxylated α-Al₂O₃(0001), with 15.3 bridging OH per nm²", "note": "1s of C in Ta(OEt)5, bonded to 2 H, O and C; its sort is unchecked against measurements", "r²SCAN": 290.72, "HSE06": 290.75, "PBEsol": 290.69}, {"member": "α-cristobalite SiO₂(101) with 4.9 single silanols per nm²", "note": "1s of C in Ta(OEt)5, bonded to 2 H, O and C; its sort is unchecked against measurements", "r²SCAN": 291.4, "HSE06": 291.44, "PBEsol": 291.35}], "agreement": {"margin": 0.1, "all methods": {"on_each_member's_sign": {"agree": 2, "disagree": 0}, "on_each_pair's_order": {"agree": 1, "disagree": 0}}, "HSE06 against r²SCAN": {"on_each_member's_sign": {"agree": 2, "disagree": 0}, "on_each_pair's_order": {"agree": 1, "disagree": 0}, "mean_difference": 0.035, "mean_absolute_difference_as_percent_of_the_mean_size": 0.0, "mean_absolute_difference_in_changes_between_members_as_percent_of_their_mean_size": 1.5}, "PBEsol against r²SCAN": {"on_each_member's_sign": {"agree": 2, "disagree": 0}, "on_each_pair's_order": {"agree": 1, "disagree": 0}, "mean_difference": -0.04, "mean_absolute_difference_as_percent_of_the_mean_size": 0.0, "mean_absolute_difference_in_changes_between_members_as_percent_of_their_mean_size": 2.9}}}, {"quantity": "shift from free Ta(OEt)5's C bonded to 2 H, O and C, in eV", "methods_and_checks": ["Plane-wave PAW DFT in VASP 6.6.1, as the difference of total energies with and without a core hole, corrected on a surface for the hole's periodic images. Each functional takes the same structure, which r²SCAN+rVV10 in our DFT code relaxed, mostly from a learned potential's proposal. Each element's binding energies are tied to one measured line, so the functionals' agreement on their size shows little, and it's their changes between members that test them. The runs have a frozen core, and on our test molecules r²SCAN's 2p shifts of Al, Si, P and S were on average 6 to 7% larger than all-electron PySCF's, by up to 0.6 eV, and some metals' were off by as large a share or more. A small shift whose initial- and final-state parts nearly cancel can be off by a larger one. A member with unlike atoms of an element gives the sort that its note names. Unless the quantity names an element, that atom can be of another element from one member to the next, as the one that binds comes first. Outside metals each face has its own zero, its vacuum level, so a change of binding energy between faces includes that of their potentials, and spectra wouldn't show it as it stands. Members can differ in their site and coverage, and their own records have the known errors."], "members": [{"member": "hydroxylated α-Al₂O₃(0001), with 15.3 bridging OH per nm²", "note": "1s of C in Ta(OEt)5, bonded to 2 H, O and C; counted from free Ta(OEt)5's C bonded to 2 H, O and C; its sort is unchecked against measurements", "r²SCAN": -0.96, "HSE06": -0.98, "PBEsol": -0.99}, {"member": "α-cristobalite SiO₂(101) with 4.9 single silanols per nm²", "note": "1s of C in Ta(OEt)5, bonded to 2 H, O and C; counted from free Ta(OEt)5's C bonded to 2 H, O and C; its sort is unchecked against measurements", "r²SCAN": -0.28, "HSE06": -0.28, "PBEsol": -0.32}], "agreement": {"margin": 0.1, "all methods": {"on_each_member's_sign": {"agree": 2, "disagree": 0}, "on_each_pair's_order": {"agree": 1, "disagree": 0}}, "HSE06 against r²SCAN": {"on_each_member's_sign": {"agree": 2, "disagree": 0}, "on_each_pair's_order": {"agree": 1, "disagree": 0}, "mean_difference": -0.01, "mean_absolute_difference_as_percent_of_the_mean_size": 1.6, "mean_absolute_difference_in_changes_between_members_as_percent_of_their_mean_size": 2.9}, "PBEsol against r²SCAN": {"on_each_member's_sign": {"agree": 2, "disagree": 0}, "on_each_pair's_order": {"agree": 1, "disagree": 0}, "mean_difference": -0.035, "mean_absolute_difference_as_percent_of_the_mean_size": 5.6, "mean_absolute_difference_in_changes_between_members_as_percent_of_their_mean_size": 1.5}}}, {"quantity": "shift from free Ta(OEt)5's C bonded to 3 H and C, in eV", "methods_and_checks": ["Plane-wave PAW DFT in VASP 6.6.1, as the difference of total energies with and without a core hole, corrected on a surface for the hole's periodic images. Each functional takes the same structure, which r²SCAN+rVV10 in our DFT code relaxed, mostly from a learned potential's proposal. Each element's binding energies are tied to one measured line, so the functionals' agreement on their size shows little, and it's their changes between members that test them. The runs have a frozen core, and on our test molecules r²SCAN's 2p shifts of Al, Si, P and S were on average 6 to 7% larger than all-electron PySCF's, by up to 0.6 eV, and some metals' were off by as large a share or more. A small shift whose initial- and final-state parts nearly cancel can be off by a larger one. A member with unlike atoms of an element gives the sort that its note names. Unless the quantity names an element, that atom can be of another element from one member to the next, as the one that binds comes first. Outside metals each face has its own zero, its vacuum level, so a change of binding energy between faces includes that of their potentials, and spectra wouldn't show it as it stands. Members can differ in their site and coverage, and their own records have the known errors."], "members": [{"member": "hydroxylated α-Al₂O₃(0001), with 15.3 bridging OH per nm²", "note": "1s of C in Ta(OEt)5, bonded to 3 H and C; counted from free Ta(OEt)5's C bonded to 3 H and C; its sort is unchecked against measurements", "r²SCAN": -0.88, "HSE06": -0.9, "PBEsol": -0.89}, {"member": "α-cristobalite SiO₂(101) with 4.9 single silanols per nm²", "note": "1s of C in Ta(OEt)5, bonded to 3 H and C; counted from free Ta(OEt)5's C bonded to 3 H and C; its sort is unchecked against measurements", "r²SCAN": -0.33, "HSE06": -0.34, "PBEsol": -0.35}], "agreement": {"margin": 0.1, "all methods": {"on_each_member's_sign": {"agree": 2, "disagree": 0}, "on_each_pair's_order": {"agree": 1, "disagree": 0}}, "HSE06 against r²SCAN": {"on_each_member's_sign": {"agree": 2, "disagree": 0}, "on_each_pair's_order": {"agree": 1, "disagree": 0}, "mean_difference": -0.015, "mean_absolute_difference_as_percent_of_the_mean_size": 2.5, "mean_absolute_difference_in_changes_between_members_as_percent_of_their_mean_size": 1.8}, "PBEsol against r²SCAN": {"on_each_member's_sign": {"agree": 2, "disagree": 0}, "on_each_pair's_order": {"agree": 1, "disagree": 0}, "mean_difference": -0.015, "mean_absolute_difference_as_percent_of_the_mean_size": 2.5, "mean_absolute_difference_in_changes_between_members_as_percent_of_their_mean_size": 1.8}}}, {"quantity": "shift from the substrate's own line, of a surface atom that the species has changed, in eV", "methods_and_checks": ["Plane-wave PAW DFT in VASP 6.6.1, as the difference of total energies with and without a core hole, corrected on a surface for the hole's periodic images. Each functional takes the same structure, which r²SCAN+rVV10 in our DFT code relaxed, mostly from a learned potential's proposal. Each element's binding energies are tied to one measured line, so the functionals' agreement on their size shows little, and it's their changes between members that test them. The runs have a frozen core, and on our test molecules r²SCAN's 2p shifts of Al, Si, P and S were on average 6 to 7% larger than all-electron PySCF's, by up to 0.6 eV, and some metals' were off by as large a share or more. A small shift whose initial- and final-state parts nearly cancel can be off by a larger one. A member with unlike atoms of an element gives the sort that its note names. Unless the quantity names an element, that atom can be of another element from one member to the next, as the one that binds comes first. Outside metals each face has its own zero, its vacuum level, so a change of binding energy between faces includes that of their potentials, and spectra wouldn't show it as it stands. Members can differ in their site and coverage, and their own records have the known errors."], "members": [{"member": "hydroxylated α-Al₂O₃(0001), with 15.3 bridging OH per nm²", "note": "1s of surface O bonded to H and Al, and to Ta of the species; its sort is unchecked against measurements", "r²SCAN": 1.83, "HSE06": 1.9, "PBEsol": 1.68}, {"member": "α-cristobalite SiO₂(101) with 4.9 single silanols per nm²", "note": "1s of surface O bonded to H and Si, and to Ta of the species; its sort is unchecked against measurements", "r²SCAN": 0.57, "HSE06": 0.61, "PBEsol": 0.51}], "agreement": {"margin": 0.1, "all methods": {"on_each_member's_sign": {"agree": 2, "disagree": 0}, "on_each_pair's_order": {"agree": 1, "disagree": 0}}, "HSE06 against r²SCAN": {"on_each_member's_sign": {"agree": 2, "disagree": 0}, "on_each_pair's_order": {"agree": 1, "disagree": 0}, "mean_difference": 0.055, "mean_absolute_difference_as_percent_of_the_mean_size": 4.6, "mean_absolute_difference_in_changes_between_members_as_percent_of_their_mean_size": 2.4}, "PBEsol against r²SCAN": {"on_each_member's_sign": {"agree": 2, "disagree": 0}, "on_each_pair's_order": {"agree": 1, "disagree": 0}, "mean_difference": -0.105, "mean_absolute_difference_as_percent_of_the_mean_size": 8.8, "mean_absolute_difference_in_changes_between_members_as_percent_of_their_mean_size": 7.1}}}]}